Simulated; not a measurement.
{"formula": "LaIrAl4", "space_group": "Cmcm", "property": "Bader charges", "method": {"name": "r²SCAN, with Bader's analysis of the density", "program": "our DFT code", "known_error": "In our tests on over 100 crystals, our DFT code's and VASP's mean charges of an element differed by 0.01 e in the median, and by about 0.3 e at most, in perchlorates, where our DFT code's match a calculation with all the electrons."}, "notes": ["Sites are numbered by element in the order of the structure's list, and are given only where an element's atoms differ by 0.05 e or more.", "A Bader charge is not an oxidation state: in a salt it's usually smaller, and in an alloy it also counts how the atoms share the space.", "Our own script averages the atoms' charges, and gives any maximum of the density on a bond between two like atoms of a non-metal or metalloid to those atoms.", "Electrons between the atoms, as in an electride, count as an atom's unless the density has a maximum there.", "The values leave out spin–orbit coupling."], "structure": {"cell": {"a": 4.24, "b": 16.305, "c": 6.772}, "sites": [["La", "4c", 0, 0.3842, 0.25], ["Ir", "4c", 0, 0.7231, 0.25], ["Al", "4a", 0, 0, 0], ["Al", "4c", 0, 0.5754, 0.25], ["Al", "8f", 0, 0.1916, 0.055]], "relaxed_in": "r²SCAN", "starting_structure": "a calculated one from the Alexandria database"}, "values": {"mean_charges_e": {"La": 1.3, "Ir": -4.49, "Al": 0.8}, "charges_of_unlike_sites_e": {"Al1": -0.48, "Al2": 0.55, "Al3": 1.56}, "mean_basin_volumes_Å3": {"La": 22.2, "Ir": 36.8, "Al": 14.5}}, "ground_state": {"method": "r²SCAN", "program": "our DFT code", "energy_above_hull_meV_per_atom": 69, "magnetic_order": "none"}, "notes_on_the_results": {"notes": ["The remaining notes are on the crystal's structure and ground state.", "Another structure of this formula, one built by analogy with a form of LaCoAl₄, in space group Pmma, lies 24 meV per atom below the crystal."]}, "run_times": {"this_property": ["Our DFT code, r²SCAN single point with Bader charges (12 atoms, 360 k-points): 36 s on 4 vCPUs (Intel Xeon)."]}}